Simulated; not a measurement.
{"formula": "ZnO", "space_group": "P6_3mc", "property": "relaxed structure and ground state", "method": {"name": "LAK", "program": "VASP 6.6.1", "in_general": "The crystal is relaxed with density functional theory in VASP, a plane-wave PAW code, using LAK, a meta-GGA functional, with spin. DFT starts from a learned potential's guess (PET-MAD or PET-OMat) where that lies near the starting structure, and from the starting structure too where the guess goes far. A few collinear magnetic orders are tried wherever a moment survives, and the relaxation keeps the starting symmetry unless such an order lowers it. All this is at 0 K, for perfectly ordered crystals, without zero-point energy, spin–orbit coupling, a Hubbard U or long-range dispersion forces. VASP gives the energies, forces and stresses, and our own optimiser moves the atoms and the cell, with the stress corrected for the finite cutoff."}, "values": {"volume_Å3_per_atom": 12.24, "density_g_per_cm3": 5.52, "formation_energy_eV_per_atom": -1.75, "band_gap_eV": 1.39, "least_direct_gap_eV": 1.39, "magnetic_order": "none"}, "structure": {"cell": {"a": 3.273, "c": 5.279}, "sites": [["Zn", "2b", "1/3", "2/3", 0], ["O", "2b", "1/3", "2/3", 0.3795]], "relaxed_in": "LAK", "starting_structure": "a measured one from the Crystallography Open Database", "before_relaxation": {"space_group": "P6_3mc", "cell": {"a": 3.249, "c": 5.206}, "sites": [["Zn", "2b", "1/3", "2/3", 0], ["O", "2b", "1/3", "2/3", 0.379]]}}, "measured": ["Measured at 298 K: a = 3.249 Å and c = 5.206 Å (Schreyer et al., Journal of Applied Crystallography, 2014; COD 2300450). The relaxed volume is 2.9% larger. In the measured cell, the relaxed fractional coordinates put every atom within 0.01 Å of its measured place."], "notes_on_the_results": {"notes": ["Relaxed ZnO: space group P6_3mc, 4 atoms in the primitive cell, 12.24 Å³ per atom, 5.52 g/cm³", "Neighbours: Zn has 4 O (3 at 1.99 and 1 at 2.00 Å) [ZnO₄ tetrahedron]. O has 4 Zn (3 at 1.99 and 1 at 2.00 Å). The shortest Zn–Zn distance is 3.25 Å.", "Formation energy: −1.750 eV per atom, from hcp Zn (space group P6_3/mmc) and O₂ molecules.", "Magnetism: no moments survive from a start with parallel spins.", "Band gap (LAK): 1.39 eV, direct, at Γ."]}, "run_times": {"this_calculation": ["VASP, LAK single point, 2 runs (4 atoms): 46 s (144 k-points, spin-polarised, light settings) and 53 s (486 k-points) on 4 vCPUs (AMD EPYC).", "The learned potential PET-OMat, finite-difference Hessian to precondition DFT's relaxation (4 atoms): 13 s on 4 vCPUs (AMD EPYC).", "VASP, LAK relaxation (4 atoms, 144 k-points, 3 steps): 97 s on 4 vCPUs (AMD EPYC).", "VASP, LAK single point with band energies (4 atoms, 245 k-points, bands at 128 k-points): 1.7 min on 4 vCPUs (AMD EPYC).", "Together these used 21 vCPU-minutes."]}}